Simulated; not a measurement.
{"formula": "TiCoPtAl", "space_group": "F-43m", "property": "magnetic moments under pressure", "method": {"name": "r²SCAN, from cells of slightly less and more volume with the shape and atoms relaxed, at 0 K", "program": "dft", "known_error": "In our tests of r²SCAN on three strongly magnetic metals, the net moment's fall with pressure was within 12% of the measured one in two of them, but three times too small in YFe₂, and in 29 crystals whose d ln m/d ln V was 1 or more, another meta-GGA found no magnetic order in half, and typically differed by a factor of two in the rest."}, "notes": ["The values leave out spin–orbit coupling.", "The remaining notes are on the crystal's structure and ground state.", "r²SCAN can give a metal moments that are too large, or that the real one lacks, and can choose the wrong order."], "caution": "The crystal's structure or ground state is in some doubt; see the notes after the results.", "values": {"log_moment_slope_with_log_volume": 0.17, "hydrostatic_bulk_modulus_GPa": 189}, "structure": {"cell": {"a": 6.067}, "sites": [["Ti", "4a", 0, 0, 0], ["Co", "4c", 0.25, 0.25, 0.25], ["Pt", "4d", 0.75, 0.75, 0.75], ["Al", "4b", 0.5, 0.5, 0.5]], "relaxed_in": "r²SCAN", "starting_structure": "a calculated one from the Alexandria database"}, "ground_state": {"method": "r²SCAN", "program": "dft", "energy_above_hull_meV_per_atom": 0, "magnetic_order": "ferromagnetic", "kind_of_order_is_decided_in_this_method": false}, "notes_on_the_results": {"notes": ["With 2% less and more volume (steps of 0.02 in ln V), and the shape and atoms relaxed, in the same magnetic order, the pressure changes by +3.94 and −3.61 GPa, which is a bulk modulus of 189 GPa.", "The integral of the spin density's size, which is 0.54 μB per atom, changes by −0.33% when squeezed and by +0.34% when stretched, so d ln m/d ln V is 0.17. The net moment changes by +0.001 and −0.001 μB per formula unit.", "The remaining notes are on the crystal's structure and ground state.", "The crystal's relaxation moved far from the starting structure.", "The crystal's relaxation began in space group I-4m2 with 4 atoms in the primitive cell, and ended within 0.03 Å of the higher symmetry of space group F-43m.", "The magnetic order is undecided, since the lowest states are too close to rank with confidence.", "The gap depends on the order: in r²SCAN and on the same k-points, another state, with opposed spins and no net moment, has a gap of 0.22 eV."]}, "run_times": {"this_property": ["r²SCAN relaxation in a fixed cell, 5 runs (4 atoms, 16×16×16 k-mesh, spin-polarised, 1 step): 12 to 44 s each on 16 vCPUs, summing to 2.2 min."]}}